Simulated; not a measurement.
{"formula": "CsIO3", "space_group": "R3m", "property": "Seebeck coefficient against doping and temperature", "of": {"carriers": "electrons"}, "method": {"name": "Boltzmann equation at a constant relaxation time, on r²SCAN's bands with spin–orbit coupling", "program": "The DFT code and BoltzTraP2 26.3.1", "known_error": "In our only tests with gaps over 1 eV in r²SCAN, on three oxides and TiCoSb, whose gaps reach 2.2 eV, it fell short of all 14 measured coefficients, typically by a third."}, "notes": ["BoltzTraP2 interpolated the bands from 130 k-points that symmetry leaves distinct, and misses further points near the edges by about 1 meV.", "Each mass is that of one parabolic band with as many electrons and the same conductivity or Seebeck coefficient.", "The values without an axis are for grains of all orientations side by side.", "While one sign of carrier conducts, the coefficient depends on how the relaxation time changes with energy, and not on its length. The second set of values has scattering in proportion to the density of states, which in doped crystals missed measurements by more, nearly always falling short, and sometimes had the wrong sign.", "Doping only moves the Fermi level in the static crystal's bands, which is crude at 10²¹ per cm³. Phonon drag and polarons are left out, and whether the crystal can be so doped or so heated isn't calculated.", "The remaining notes are on the crystal's structure and ground state.", "The gap in r²SCAN is typically 20 to 30% too narrow, by our tests.", "With spin–orbit coupling a gap in r²SCAN is usually too narrow, so it needn't be nearer the real one than the gap without."], "caution": "Some of these results are doubtful; see the notes after them.", "values": {"net_doping_per_cm3": [1e+18, 1e+19, 1e+20, 1e+21], "seebeck_coefficient_microvolt_per_K": {"300 K": [-451, -256, -91, -34], "600 K": [-539, -342, -160, -66], "900 K": [-599, -402, -215, -97]}, "seebeck_coefficient_with_scattering_by_density_of_states_microvolt_per_K": {"300 K": [-414, -219, -58, -5], "600 K": [-489, -292, -110, -13], "900 K": [-536, -338, -150, -27]}, "seebeck_coefficient_by_axis_microvolt_per_K": {"a": {"300 K": [-459, -264, -94, -34], "600 K": [-545, -348, -163, -66], "900 K": [-604, -406, -218, -97]}, "c": {"300 K": [-439, -244, -85, -34], "600 K": [-529, -332, -154, -66], "900 K": [-591, -394, -209, -96]}}, "conductivity_over_relaxation_time_1e18_per_ohm_m_s": {"300 K": [0.035, 0.35, 3.7, 31], "600 K": [0.036, 0.36, 3.6, 31], "900 K": [0.035, 0.35, 3.4, 30]}, "conductivity_over_relaxation_time_by_axis_1e18_per_ohm_m_s": {"a": {"300 K": [0.031, 0.32, 3.5, 31], "600 K": [0.034, 0.34, 3.5, 31], "900 K": [0.034, 0.34, 3.4, 30]}, "c": {"300 K": [0.043, 0.43, 3.9, 31], "600 K": [0.04, 0.4, 3.8, 31], "900 K": [0.037, 0.37, 3.6, 30]}}, "fermi_level_above_the_conduction_band_bottom_eV": {"300 K": [-0.08, -0.01, 0.1, 0.43], "600 K": [-0.2, -0.08, 0.08, 0.42], "900 K": [-0.35, -0.16, 0.04, 0.4]}, "conductivity_mass_in_electron_masses": {"300 K": [0.8, 0.79, 0.77, 0.92], "600 K": [0.79, 0.79, 0.79, 0.92], "900 K": [0.81, 0.81, 0.82, 0.93]}, "seebeck_mass_in_electron_masses": {"300 K": [0.72, 0.71, 0.69, 1.1], "600 K": [0.71, 0.71, 0.72, 1.1], "900 K": [0.76, 0.76, 0.78, 1.2]}, "highest_power_factor_over_relaxation_time_1e10_W_per_m_K2_s": {"300 K": 3.5, "600 K": 13, "900 K": 28}, "doping_at_that_power_factor_per_cm3": {"300 K": 1e+21, "600 K": 1e+21, "900 K": 1e+21}, "seebeck_coefficient_at_that_power_factor_microvolt_per_K": {"300 K": -34, "600 K": -66, "900 K": -97}, "with_a_coefficient_of_at_least_100_microvolt_per_K": {"highest_power_factor_over_relaxation_time_1e10_W_per_m_K2_s": {"300 K": 3.2, "600 K": 9.7, "900 K": 27}, "doping_at_that_power_factor_per_cm3": {"300 K": 5e+19, "600 K": 3e+20, "900 K": 9e+20}, "seebeck_coefficient_at_that_power_factor_microvolt_per_K": {"300 K": -132, "600 K": -100, "900 K": -100}}, "gap_of_these_bands_eV": 3.31}, "structure": {"cell": {"a": 6.632, "c": 8.122}, "sites": [["Cs", "3a", 0, 0, 0], ["I", "3a", 0, 0, 0.4823], ["O", "9b", 0.1399, 0.8601, 0.3787]], "relaxed_in": "r²SCAN", "starting_structure": "a calculated one from the Open Quantum Materials Database"}, "ground_state": {"method": "r²SCAN", "program": "dft", "energy_above_hull_meV_per_atom": 0, "magnetic_order": "none"}, "notes_on_the_results": {"notes": ["The bands have a gap of 3.31 eV, against a gap of 3.51 eV without spin–orbit coupling.", "Within 0.3 eV of their bottom, the conduction bands have minima at the zone-boundary point k = (0, 1, 0.5) (one valley). Here k is in the reciprocal axes of the conventional cell. Valleys with a barrier of under 15 meV between them count as one.", "The highest power factor is sought among the dopings of 10¹⁷ to 10²¹ per cm³ that give the coefficient the carriers' own sign, and leave the Fermi level within 0.5 eV of the gap. At 300, 600 and 900 K it is still rising at one of those limits. At 300, 600 and 900 K its coefficient is under 100 μV/K in size, so the carriers' own conduction of heat would leave a poor thermoelectric."]}, "run_times": {"this_property": ["r²SCAN+SOC single point with band energies, 2 runs (5 atoms, 108 k-points): 20 s (bands at 24 k-points) and 30 s (bands at 58 k-points) on 4 vCPUs (Intel Xeon).", "r²SCAN+SOC single point with band energies (5 atoms, 108 k-points, bands at 68 k-points): 10 s on 16 vCPUs (Intel Xeon).", "BoltzTraP2, band interpolation and Boltzmann transport (5 atoms, 12 bands, 130 irreducible k-points): 7 s on 4 vCPUs (AMD EPYC).", "BoltzTraP2, band interpolation and search for valleys (5 atoms, 12 bands, 130 irreducible k-points): 3 s on 4 vCPUs (AMD EPYC).", "Together these used 6.7 vCPU-minutes."]}}